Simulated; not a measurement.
{"formula": "C14H11ClN2OS", "space_group": "P-1", "property": "electric field gradients and quadrupole couplings", "method": {"name": "r²SCAN+rVV10", "program": "dft", "known_error": "In our tests on 74 crystals, 83 quadrupole couplings of various elements lay typically 10% from the measured ones, and within 25% four times in five, though small ones can be far off."}, "notes": ["The gradients are for atoms at rest. Vzz is the tensor's principal value of largest size. A coupling is the size of eQVzz/h, for the isotope's tabulated quadrupole moment Q (Stone, IAEA, INDC(NDS)-0833, 2021). A site's number counts its element's sites in the structure's order.", "Our tests had no ²H, and no ¹⁴N in a molecule. Where water or a CH₃, NH₃ or NH₄ group turns, a measured coupling is an average, and can be far smaller.", "The remaining notes are on the crystal's structure and ground state.", "In a crystal of molecules, the gap in r²SCAN+rVV10 was typically 35 to 45% narrower than by G₀W₀ in our tests."], "caution": "Some of these results are doubtful; see the notes after them.", "structure": {"cell": {"a": 3.844, "b": 12.253, "c": 14.765, "alpha": 65.58, "beta": 90.42, "gamma": 82.92}, "sites": [["C", "2i", -0.0024, 0.1392, 0.266], ["C", "2i", 0.0093, 0.1189, 0.1796], ["C", "2i", 0.1079, 0.9471, 0.6469], ["C", "2i", 0.0943, 0.9878, 0.8183], ["C", "2i", 0.2021, 0.0531, 0.6458], ["C", "2i", 0.1998, 0.0738, 0.7314], ["C", "2i", 0.2392, 0.304, 0.0582], ["C", "2i", 0.2521, 0.6175, 0.3537], ["C", "2i", 0.345, 0.6845, 0.258], ["C", "2i", 0.3472, 0.4923, 0.3979], ["C", "2i", 0.3641, 0.297, 0.8949], ["C", "2i", 0.3663, 0.4983, 0.749], ["C", "2i", 0.4598, 0.565, 0.6531], ["C", "2i", 0.4667, 0.3733, 0.7942], ["H", "2i", 0.0746, 0.2212, 0.2654], ["H", "2i", 0.1157, 0.931, 0.5801], ["H", "2i", 0.0924, 1.0042, 0.8852], ["H", "2i", 0.1044, 0.6627, 0.3938], ["H", "2i", 0.1414, 0.1629, 0.0347], ["H", "2i", 0.2061, 0.5435, 0.7868], ["H", "2i", 0.2688, 0.7815, 0.2216], ["H", "2i", 0.2732, 0.4396, 0.4726], ["H", "2i", 0.279, 0.1558, 0.7307], ["H", "2i", 0.3768, 0.662, 0.6181], ["H", "2i", 0.4136, 0.4348, 0.9384], ["O", "2i", 0.3116, 0.1915, 0.9184], ["N", "2i", 0.1201, 0.1967, 0.0879], ["N", "2i", 0.3344, 0.3515, 0.9598], ["S", "2i", 0.287, 0.3836, 0.1244], ["Cl", "2i", 0.3219, 0.1629, 0.5353]], "relaxed_in": "r²SCAN+rVV10", "starting_structure": "a measured one from the Crystallography Open Database"}, "values": {"sites": {"C1": {"Vzz_1e21_V_per_m2": 2.73, "asymmetry": 0.42}, "C2": {"Vzz_1e21_V_per_m2": -2.99, "asymmetry": 0.14}, "C3": {"Vzz_1e21_V_per_m2": 2.55, "asymmetry": 0.2}, "C4": {"Vzz_1e21_V_per_m2": 2.29, "asymmetry": 0.24}, "C5": {"Vzz_1e21_V_per_m2": -3.52, "asymmetry": 0.87}, "C6": {"Vzz_1e21_V_per_m2": 2.52, "asymmetry": 0.19}, "C7": {"Vzz_1e21_V_per_m2": -2.11, "asymmetry": 0.72}, "C8": {"Vzz_1e21_V_per_m2": 2.93, "asymmetry": 0.11}, "C9": {"Vzz_1e21_V_per_m2": 3.27, "asymmetry": 0.13}, "C10": {"Vzz_1e21_V_per_m2": 3.37, "asymmetry": 0.09}, "C11": {"Vzz_1e21_V_per_m2": 3.4, "asymmetry": 0.76}, "C12": {"Vzz_1e21_V_per_m2": 3.32, "asymmetry": 0.15}, "C13": {"Vzz_1e21_V_per_m2": 2.93, "asymmetry": 0.13}, "C14": {"Vzz_1e21_V_per_m2": 1.99, "asymmetry": 0.81}, "H1": {"Vzz_1e21_V_per_m2": 2.85, "asymmetry": 0.07, "isotope": "2H", "quadrupole_coupling_size_MHz": 0.197, "highest_NQR_line_MHz": 0.151}, "H2": {"Vzz_1e21_V_per_m2": 2.87, "asymmetry": 0.07, "isotope": "2H", "quadrupole_coupling_size_MHz": 0.199, "highest_NQR_line_MHz": 0.152}, "H3": {"Vzz_1e21_V_per_m2": 2.82, "asymmetry": 0.08, "isotope": "2H", "quadrupole_coupling_size_MHz": 0.195, "highest_NQR_line_MHz": 0.15}, "H4": {"Vzz_1e21_V_per_m2": 2.85, "asymmetry": 0.07, "isotope": "2H", "quadrupole_coupling_size_MHz": 0.197, "highest_NQR_line_MHz": 0.151}, "H5": {"Vzz_1e21_V_per_m2": 2.77, "asymmetry": 0.24, "isotope": "2H", "quadrupole_coupling_size_MHz": 0.192, "highest_NQR_line_MHz": 0.155}, "H6": {"Vzz_1e21_V_per_m2": 2.74, "asymmetry": 0.07, "isotope": "2H", "quadrupole_coupling_size_MHz": 0.189, "highest_NQR_line_MHz": 0.145}, "H7": {"Vzz_1e21_V_per_m2": 2.87, "asymmetry": 0.05, "isotope": "2H", "quadrupole_coupling_size_MHz": 0.198, "highest_NQR_line_MHz": 0.151}, "H8": {"Vzz_1e21_V_per_m2": 2.88, "asymmetry": 0.05, "isotope": "2H", "quadrupole_coupling_size_MHz": 0.199, "highest_NQR_line_MHz": 0.152}, "H9": {"Vzz_1e21_V_per_m2": 2.88, "asymmetry": 0.05, "isotope": "2H", "quadrupole_coupling_size_MHz": 0.199, "highest_NQR_line_MHz": 0.152}, "H10": {"Vzz_1e21_V_per_m2": 2.89, "asymmetry": 0.07, "isotope": "2H", "quadrupole_coupling_size_MHz": 0.199, "highest_NQR_line_MHz": 0.153}, "H11": {"Vzz_1e21_V_per_m2": 3.07, "asymmetry": 0.2, "isotope": "2H", "quadrupole_coupling_size_MHz": 0.212, "highest_NQR_line_MHz": 0.17}, "O": {"Vzz_1e21_V_per_m2": -14.8, "asymmetry": 0.23, "isotope": "17O", "quadrupole_coupling_size_MHz": 9.13, "highest_NQR_line_MHz": 2.71}, "N1": {"Vzz_1e21_V_per_m2": -5.91, "asymmetry": 0.65, "isotope": "14N", "quadrupole_coupling_size_MHz": 2.92, "highest_NQR_line_MHz": 2.67}, "N2": {"Vzz_1e21_V_per_m2": -6.53, "asymmetry": 0.47, "isotope": "14N", "quadrupole_coupling_size_MHz": 3.23, "highest_NQR_line_MHz": 2.8}, "S": {"Vzz_1e21_V_per_m2": 19.6, "asymmetry": 0.97, "isotope": "33S", "quadrupole_coupling_size_MHz": 33.0, "highest_NQR_line_MHz": 18.9}, "Cl": {"Vzz_1e21_V_per_m2": 34.3, "asymmetry": 0.09, "Vzz_axis": "towards a neighbouring C", "isotope": "35Cl", "quadrupole_coupling_size_MHz": 67.7, "highest_NQR_line_MHz": 33.9}}}, "ground_state": {"method": "r²SCAN+rVV10", "program": "dft", "energy_above_hull_meV_per_atom": 236, "magnetic_order": "none"}, "notes_on_the_results": {"notes": ["By Löwdin's projections, Cl's p orbital along the axis of Vzz holds 1.29 electrons, and the two across it 1.94 each on average. These counts move charge from anions to cations, so they compare only between sites with like neighbours, and to about 0.03 electron. In our tests such counts followed large changes of a gradient, but not always those of about 10%.", "Where the asymmetry is near 1, Vzz's sign and axis say little."]}, "run_times": {"this_property": ["r²SCAN+rVV10 single point with electric field gradients (60 atoms, 72 k-points): 39 s on 16 vCPUs (Intel Xeon).", "r²SCAN+rVV10 single point (60 atoms, 72 k-points): 71 s on 16 vCPUs (Intel Xeon).", "Together these used 29 vCPU-minutes."]}}